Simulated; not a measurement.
{"formula": "C6H18FeHgN4Sb2Se5", "space_group": "P-1", "property": "band gap and magnetic moments under pressure", "method": {"name": "r²SCAN+rVV10, from cells of slightly less and more volume with the shape and atoms relaxed, at 0 K", "program": "dft", "known_error": "In our tests of r²SCAN on nine mostly stiff crystals without moments, the gap's dE/d ln V was on average 1.0 eV from the measured one and its dE/dP 7 meV per GPa, though a soft crystal's error per GPa can be many times that, and those tests say nothing of a magnet's slopes."}, "notes": ["Its molecules, chains or layers are only weakly bound to one another, so the modulus, and any slope per GPa, is rough.", "The slopes leave out spin–orbit coupling, which can change them.", "The remaining notes are on the crystal's structure and ground state.", "Without a U, the gap in r²SCAN+rVV10 of a compound with moments on an open d shell can be several times too narrow.", "r²SCAN+rVV10 can choose the wrong magnetic order, or give one to a crystal that really has none."], "caution": "Some of these results are doubtful; see the notes after them.", "values": {"gap_slope_with_pressure_meV_per_GPa": -0.2, "gap_slope_with_log_volume_eV": 0.0, "least_direct_gap_slope_with_log_volume_eV": -0.01, "log_moment_slope_with_log_volume": 0.02, "hydrostatic_bulk_modulus_GPa": 17.5}, "structure": {"cell": {"a": 7.475, "b": 10.574, "c": 12.613, "alpha": 69.1, "beta": 79.83, "gamma": 88.03}, "sites": [["N", "2i", 0.0069, 0.2652, 0.2767], ["N", "2i", 0.1735, 0.9574, 0.2362], ["N", "2i", 0.2125, 0.2252, 0.0806], ["N", "2i", 0.4811, 0.2258, 0.2086], ["H", "2i", -0.0053, 0.1133, 0.0711], ["H", "2i", 0.0384, 0.9294, 0.265], ["H", "2i", 0.0522, 0.3514, 0.2845], ["H", "2i", 0.0366, 0.3661, -0.0143], ["H", "2i", 0.0928, 0.777, 0.6532], ["H", "2i", 0.1465, 0.7848, 0.8264], ["H", "2i", 0.1577, 0.612, 0.8403], ["H", "2i", 0.1597, 0.903, 0.0901], ["H", "2i", 0.1637, 0.4263, 0.0651], ["H", "2i", 0.1769, 0.143, 0.9538], ["H", "2i", 0.2451, 0.8774, 0.2789], ["H", "2i", 0.3644, 0.9821, 0.088], ["H", "2i", 0.3637, 0.6463, 0.9522], ["H", "2i", 0.3997, 0.3468, 0.9332], ["H", "2i", 0.4319, 0.4184, 0.0996], ["H", "2i", 0.4312, 0.8512, 0.79], ["H", "2i", 0.4724, 0.1847, 0.0085], ["H", "2i", 0.4805, 0.7287, 0.7394], ["Hg", "2i", 0.1599, 0.3333, 0.72], ["Fe", "2i", 0.219, 0.1321, 0.2748], ["Sb", "2i", 0.2985, 0.5732, 0.3777], ["Sb", "2i", 0.4274, 0.1709, 0.5342], ["C", "2i", 0.0671, 0.6975, 0.8312], ["C", "2i", 0.0884, 0.3384, 0.0672], ["C", "2i", 0.143, 0.1189, 0.0473], ["C", "2i", 0.2165, 0.9832, 0.1112], ["C", "2i", 0.3988, 0.2714, 0.0199], ["C", "2i", 0.495, 0.3269, 0.091], ["Se", "2i", 0.127, 0.3421, 0.4966], ["Se", "2i", 0.164, 0.6143, 0.1924], ["Se", "2i", 0.252, 0.0028, 0.4785], ["Se", "2i", 0.3176, 0.0887, 0.7555], ["Se", "2i", 0.4027, 0.5267, 0.6858]], "relaxed_in": "r²SCAN+rVV10", "starting_structure": "a measured one from the Crystallography Open Database"}, "ground_state": {"method": "r²SCAN+rVV10", "program": "dft", "energy_above_hull_meV_per_atom": 80, "band_gap_eV": 1.06, "band_gap_with_spin_orbit_eV": 1.06, "magnetic_order": "antiferromagnetic"}, "notes_on_the_results": {"notes": ["With 2% less and more volume (steps of 0.02 in ln V), and the shape and atoms relaxed, in the same magnetic order, the pressure changes by +0.38 and −0.32 GPa, which is a bulk modulus of 17.5 GPa. Each 1% of volume changes a by 0.32%, b by 0.37% and c by 0.37%, and the angles too.", "The r²SCAN+rVV10 gap changes by 0 meV when squeezed and by 0 meV when stretched, so dE/d ln V is 0.00 eV and dE/dP is −0.2 meV per GPa.", "The gap stays direct, so the least direct gap has nearly the same slope.", "The integral of the spin density's size, which is 0.11 μB per atom, changes by −0.04% when squeezed and by +0.03% when stretched, so d ln m/d ln V is 0.02.", "A slope of under 1 eV in the volume is within the method's error, so even its sign is unsure."]}, "run_times": {"this_property": ["r²SCAN+rVV10 relaxation in a fixed cell, 11 runs (74 atoms, 48 k-points, spin-polarised): from 8.2 min (9 steps) to 29 min (10 steps) on 16 vCPUs, summing to 3.0 h.", "r²SCAN+rVV10 single point with band energies, 3 runs (74 atoms, 48 k-points, spin-polarised): from 2.5 min (bands at 32 k-points) to 6.0 min (bands at 31 k-points) on 16 vCPUs (Intel Xeon), summing to 13 min.", "Together these used 51 vCPU-hours."]}}